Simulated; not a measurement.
{"material": "AuCu on AlN(0001)", "family": "contacts to nitride semiconductors", "design": {"semiconductor": "AlN", "face": "(0001)", "contact": "AuCu"}, "name": "AuCu on AlN(0001)", "semiconductor": "AlN", "semiconductor_face": "(0001)", "contact": "AuCu", "contact_structure": "relaxed from COD 9004223", "contact_space_group": "P4/mmm", "spin": "none, so any magnetic order is left out", "terminating_element": null, "segregated_element": null, "method": "Periodic cells of alternating semiconductor and contact, each with two interfaces and its own orientation of the contact, which takes the strain. The learned potential PET-MAD chose each cell's endings and arrangement. Our DFT code then relaxed all but the semiconductor's middle in r²SCAN (PAW, 480 eV). A barrier joins r²SCAN's Fermi level to the bulk's HSE06 band edges through the electrostatic potential in that middle, with spin–orbit coupling in the valence edge. It is the named face's, and the interface energy is the mean of that face's and the opposite one's. The interface energy is against the bulk semiconductor and the strained contact, whose strain energy is the learned potential's, at the chemical potentials given, which are in the middle of any range that is left free, and against the pure element for any added atoms. That with no reservoir has each cell at the potentials that favour it least, of those that the two crystals allow. A relaxation has settled once its forces are under 0.12 eV/Å and the next step promises under 0.03 eV, or once they are under 0.35 eV/Å and two steps have gained under 0.03 eV.", "check_against_measurements": {"summary": "This method failed its comparison with measurements on such contacts. Against published electron barriers of 13 contacts on GaN and AlN, it was 1.16 eV off (root mean square), though studies of n-type and p-type layers differ by more than that among themselves. Within one study, the difference between two contacts was 1.00 eV off, which is worse than the 0.42 eV of predicting none. AlGaN₂, BN, most compounds and interface energies are unchecked. That comparison came before the search was made to favour stoichiometric faces, and a rerun of most of its cases was still worse than predicting none. The calculated gaps of GaN and AlN are 3.15 and 5.61 eV, against a measured 3.43 (Liu et al., MRS Proceedings) and 6.02 (Physical Review B 82, 075208, 2010). So these values are this method's, and aren't known to be a real contact's.", "properties": {}}, "notes": ["on this polar face the barrier is rough, as the potential's slope in the semiconductor's middle is followed in a straight line to the face", "every interface is clean and at 0 K; the search lets the outer 3 to 4 Å of each crystal mix, which for a reactive metal can take up most or all of the contact, as that may be only 11 Å thick", "the search is short and can miss the lowest arrangement, and the barriers have no image lowering or band bending", "the k-mesh is shifted to leave out the zone's centre, so states at a band's very edge aren't sampled; a negative barrier means that the Fermi level lies in the band, and its size is rough", "VASP supplied the band edges' small steps from the k-mesh to the true extrema, and the spin–orbit shift", "in choosing the cells, any more or less N than a stoichiometric face has was priced at whichever end of the semiconductor's range of chemical potentials favours it least", "the search could add or remove outer atoms, so the element that meets the contact needn't be the one that usually ends this face"], "electron_barrier_eV": 2.36, "hole_barrier_eV": 3.24, "hse06_band_gap_eV": 5.61, "interface_energy_J_per_m2": 1.81, "interface_energy_with_no_reservoir_J_per_m2": 1.81, "values_are": "means over the cells", "cells_without_a_result": 0, "barrier_standard_error_eV": 0.14, "barrier_standard_error_is": "from the 0.27 eV by which such a contact's cells usually scatter", "chemical_potentials_against_the_elements_eV": {"Al": -1.63, "N": -1.63, "Au": -0.06, "Cu": -0.06}, "cells": [{"contact_face": "(110)", "contact_strains_percent": [2.1, 0.7], "area_angstrom2": 58.5, "formula": "Al63Au28Cu27N63", "electron_barrier_eV": 2.64, "hole_barrier_eV": 2.96, "interface_energy_J_per_m2": 1.96, "rough_electron_barrier_at_the_opposite_face_eV": 4.58, "k_mesh": [4, 4, 1], "largest_force_eV_per_angstrom": 0.113, "relaxation_settled": true, "thickest_mixed_layer_angstrom": 0.0, "contact_atoms": 55, "contact_atoms_over_3.6_angstrom_from_the_semiconductors": 40, "structure_from_the_learned_potential": {"lattice_angstrom": [[-1.553, 8.069, 0.0], [-6.212, -5.38, 0.0], [2.787, -1.947, 36.969]], "species": ["Cu", "Cu", "Au", "Cu", "Cu", "Au", "Au", "Au", "Au", "Au", "Au", "Cu", "Cu", "Cu", "Cu", "N", "N", "N", "N", "N", "N", "N", "Al", "Al", "Al", "Al", "Al", "Al", "Al", "N", "N", "N", "N", "N", "N", "N", "Al", "Al", "Al", "Al", "Al", "Al", "Al", "N", "N", "N", "N", "N", "N", "N", "Al", "Al", "Al", "Al", "Al", "Al", "Al", "N", "N", "N", "N", "N", "N", "N", "Al", "Al", "Al", "Al", "Al", "Al", "Al", "N", "N", "N", "N", "N", "N", "N", "Al", "Al", "Al", "Al", "Al", "Al", "Al", "N", "N", "N", "N", "N", "N", "N", "Al", "Al", "Al", "Al", "Al", "Al", "Al", "N", "N", "N", "N", "N", "N", "N", "Al", "Al", "Al", "Al", "Al", "Al", "Al", "N", "N", "N", "N", "N", "N", "N", "Al", "Al", "Al", "Al", "Al", "Al", "Al", "N", "N", "N", "N", "N", "N", "N", "Al", "Al", "Al", "Al", "Al", "Al", "Al", "Au", "Au", "Au", "Au", "Au", "Cu", "Cu", "Cu", "Cu", "Cu", "Au", "Au", "Au", "Au", "Cu", "Cu", "Au", "Au", "Au", "Au", "Cu", "Cu", "Cu", "Cu", "Au", "Au", "Au", "Au", "Cu", "Cu", "Cu", "Cu", "Au", "Au", "Au", "Au", "Cu", "Cu", "Cu", "Cu"], "cartesian_positions_angstrom": [[-6.355, 2.338, -14.282], [-2.933, 3.028, -14.276], [-0.751, 1.34, -14.269], [-5.626, -1.667, -14.192], [-2.101, -1.023, -14.186], [-5.022, 4.735, -14.212], [-4.255, 0.644, -14.199], [-1.536, 5.375, -14.148], [-4.665, 2.713, -12.296], [-1.265, 3.205, -12.286], [-1.806, 7.557, -12.275], [-3.414, 5.324, -12.143], [-5.876, 0.07, -12.139], [-4.586, -2.48, -12.068], [-3.176, -0.26, -12.063], [-6.201, 0.002, -10.214], [-3.119, 5.371, -10.213], [-4.661, -2.687, -10.175], [-3.106, -0.015, -10.174], [-1.545, 2.699, -10.186], [-1.563, 8.047, -10.168], [-4.66, 2.686, -10.141], [-6.208, -3.596, -9.695], [-3.095, 1.781, -9.692], [-1.554, 4.503, -9.68], [-6.215, 1.778, -9.661], [-4.663, 4.486, -9.654], [-1.567, -0.918, -9.645], [-4.666, -0.897, -9.639], [-6.212, -3.594, -7.764], [-3.099, 1.791, -7.763], [-1.552, 4.489, -7.757], [-6.213, 1.79, -7.745], [-4.659, 4.483, -7.739], [-1.556, -0.904, -7.736], [-4.663, -0.897, -7.73], [-1.549, 2.691, -7.191], [-4.654, 2.686, -7.183], [-0.001, -0.002, -7.177], [-4.663, -2.695, -7.176], [-3.106, 0.002, -7.174], [-6.215, 0.0, -7.168], [-3.105, 5.375, -7.168], [-4.661, -2.693, -5.265], [-6.214, -0.001, -5.26], [-3.105, 0.0, -5.263], [-4.657, 2.686, -5.27], [0.0, 0.0, -5.266], [-1.552, 2.69, -5.275], [-3.106, 5.376, -5.26], [-6.214, -3.587, -4.688], [-1.553, 4.48, -4.686], [-4.659, -0.898, -4.688], [-6.211, 1.793, -4.688], [-1.552, -0.898, -4.688], [-3.104, 1.793, -4.689], [-4.66, 4.479, -4.688], [-6.212, -3.586, -2.781], [-1.553, 4.483, -2.781], [-4.659, -0.897, -2.781], [-6.212, 1.793, -2.781], [-1.553, -0.897, -2.781], [-3.106, 1.793, -2.781], [-4.659, 4.483, -2.781], [-4.659, -2.69, -2.193], [-6.212, 0.0, -2.193], [-3.106, 0.0, -2.193], [-4.659, 2.69, -2.193], [0.0, 0.0, -2.193], [-1.553, 2.69, -2.193], [-3.106, 5.38, -2.193], [-4.659, -2.69, -0.294], [-6.212, 0.0, -0.294], [-3.106, 0.0, -0.294], [-4.659, 2.69, -0.294], [0.0, 0.0, -0.294], [-1.553, 2.69, -0.294], [-3.106, 5.38, -0.294], [-6.212, -3.586, 0.294], [-1.553, 4.483, 0.294], [-4.659, -0.897, 0.294], [-6.212, 1.793, 0.294], [-1.553, -0.897, 0.294], [-3.106, 1.793, 0.294], [-4.659, 4.483, 0.294], [-6.212, -3.586, 2.193], [-1.553, 4.483, 2.193], [-4.659, -0.897, 2.193], [-6.212, 1.793, 2.193], [-1.553, -0.897, 2.193], [-3.106, 1.793, 2.193], [-4.659, 4.483, 2.193], [-4.659, -2.69, 2.781], [-6.212, 0.0, 2.781], [-3.106, 0.0, 2.781], [-4.659, 2.69, 2.781], [0.0, 0.0, 2.781], [-1.553, 2.69, 2.781], [-3.106, 5.38, 2.781], [-4.659, -2.692, 4.69], [-6.214, 0.003, 4.691], [-3.105, 0.002, 4.692], [-4.659, 2.69, 4.688], [0.003, -0.002, 4.688], [-1.552, 2.69, 4.69], [-3.108, 5.378, 4.69], [-6.212, -3.59, 5.264], [-1.554, 4.483, 5.265], [-4.661, -0.897, 5.258], [-6.209, 1.797, 5.269], [-1.55, -0.897, 5.26], [-3.107, 1.798, 5.265], [-4.66, 4.48, 5.267], [-4.663, -0.898, 7.167], [-1.549, -0.896, 7.171], [-6.214, -3.596, 7.178], [-3.106, 1.803, 7.181], [-1.554, 4.484, 7.183], [-4.661, 4.48, 7.184], [-6.203, 1.8, 7.19], [-3.107, 0.003, 7.717], [-6.211, 0.005, 7.734], [-4.665, -2.692, 7.734], [-3.113, 5.384, 7.739], [-1.545, 2.688, 7.744], [-7.764, 2.683, 7.754], [-4.653, 2.695, 7.767], [-3.119, 0.011, 9.624], [-4.68, -2.688, 9.651], [-6.22, 0.003, 9.662], [-3.124, 5.39, 9.666], [-1.534, 2.691, 9.678], [-1.553, 8.042, 9.694], [-4.638, 2.697, 9.731], [-1.562, 4.489, 10.229], [-4.653, -0.896, 10.234], [-3.066, 1.774, 10.274], [-1.594, -0.883, 10.282], [-6.204, -3.613, 10.303], [-4.684, 4.514, 10.305], [-6.196, 1.784, 10.309], [-3.189, -1.649, 12.476], [-1.798, 0.827, 12.554], [-6.227, 4.0, 12.579], [-5.403, 0.161, 12.582], [-2.491, 4.718, 12.638], [-6.67, -2.276, 12.713], [-7.522, 1.73, 12.708], [-3.987, 2.442, 12.713], [-3.598, 0.387, 14.643], [-4.38, 4.424, 14.642], [-4.976, -1.961, 14.716], [-5.733, 2.078, 14.726], [-2.248, 2.728, 14.723], [-2.986, 6.789, 14.734], [-6.325, -4.313, 14.708], [-7.074, -0.282, 14.71], [-1.869, 0.725, 16.718], [-2.64, 4.758, 16.708], [-5.333, 0.062, 16.716], [-6.108, 4.096, 16.711], [-3.212, -1.626, 16.702], [-3.99, 2.411, 16.724], [-6.704, -2.297, 16.717], [-7.478, 1.739, 16.732], [-3.024, 6.774, 18.728], [-2.236, 2.759, 18.728], [-4.955, -1.958, 18.728], [-5.734, 2.079, 18.738], [-4.374, 4.429, 18.739], [-3.604, 0.398, 18.732], [-6.312, -4.313, 18.714], [-7.096, -0.274, 18.726], [-2.625, 4.774, 20.752], [-1.849, 0.736, 20.708], [-6.129, 4.111, 20.741], [-5.348, 0.049, 20.738], [-3.975, 2.422, 20.742], [-3.22, -1.621, 20.751], [-7.494, 1.742, 20.743], [-6.695, -2.286, 20.743]]}, "structure_relaxed_in_r2scan": {"lattice_angstrom": [[-1.553, 8.069, 0.0], [-6.212, -5.38, 0.0], [2.782, -1.953, 36.899]], "species": ["Cu", "Cu", "Au", "Cu", "Cu", "Au", "Au", "Au", "Au", "Au", "Au", "Cu", "Cu", "Cu", "Cu", "N", "N", "N", "N", "N", "N", "N", "Al", "Al", "Al", "Al", "Al", "Al", "Al", "N", "N", "N", "N", "N", "N", "N", "Al", "Al", "Al", "Al", "Al", "Al", "Al", "N", "N", "N", "N", "N", "N", "N", "Al", "Al", "Al", "Al", "Al", "Al", "Al", "N", "N", "N", "N", "N", "N", "N", "Al", "Al", "Al", "Al", "Al", "Al", "Al", "N", "N", "N", "N", "N", "N", "N", "Al", "Al", "Al", "Al", "Al", "Al", "Al", "N", "N", "N", "N", "N", "N", "N", "Al", "Al", "Al", "Al", "Al", "Al", "Al", "N", "N", "N", "N", "N", "N", "N", "Al", "Al", "Al", "Al", "Al", "Al", "Al", "N", "N", "N", "N", "N", "N", "N", "Al", "Al", "Al", "Al", "Al", "Al", "Al", "N", "N", "N", "N", "N", "N", "N", "Al", "Al", "Al", "Al", "Al", "Al", "Al", "Au", "Au", "Au", "Au", "Au", "Cu", "Cu", "Cu", "Cu", "Cu", "Au", "Au", "Au", "Au", "Cu", "Cu", "Au", "Au", "Au", "Au", "Cu", "Cu", "Cu", "Cu", "Au", "Au", "Au", "Au", "Cu", "Cu", "Cu", "Cu", "Au", "Au", "Au", "Au", "Cu", "Cu", "Cu", "Cu"], "cartesian_positions_angstrom": [[-6.359, 2.345, -14.276], [-2.926, 3.036, -14.253], [-0.748, 1.342, -14.26], [-5.615, -1.659, -14.157], [-2.099, -1.021, -14.157], [-5.03, 4.738, -14.211], [-4.249, 0.655, -14.192], [-1.533, 5.381, -14.106], [-4.672, 2.72, -12.294], [-1.245, 3.178, -12.273], [-1.792, 7.587, -12.263], [-3.422, 5.319, -12.137], [-5.856, 0.08, -12.134], [-4.553, -2.518, -12.071], [-3.192, -0.233, -12.068], [-6.2, 0.003, -10.217], [-3.121, 5.374, -10.212], [-4.663, -2.688, -10.176], [-3.107, -0.01, -10.176], [-1.544, 2.704, -10.195], [-1.564, 8.046, -10.172], [-4.66, 2.688, -10.16], [-6.21, -3.596, -9.687], [-3.094, 1.786, -9.688], [-1.554, 4.506, -9.677], [-6.214, 1.781, -9.659], [-4.664, 4.487, -9.649], [-1.569, -0.915, -9.643], [-4.666, -0.897, -9.64], [-6.215, -3.593, -7.761], [-3.1, 1.793, -7.762], [-1.554, 4.49, -7.756], [-6.212, 1.792, -7.745], [-4.661, 4.48, -7.738], [-1.556, -0.903, -7.734], [-4.663, -0.896, -7.731], [-1.551, 2.692, -7.185], [-4.655, 2.686, -7.177], [-0.002, -0.002, -7.174], [-4.664, -2.694, -7.175], [-3.107, 0.002, -7.174], [-6.215, 0.0, -7.168], [-3.107, 5.375, -7.167], [-4.661, -2.692, -5.264], [-6.214, -0.0, -5.26], [-3.107, 0.002, -5.263], [-4.658, 2.687, -5.265], [-0.001, -0.0, -5.264], [-1.552, 2.69, -5.27], [-3.106, 5.378, -5.259], [-6.213, -3.587, -4.69], [-1.554, 4.481, -4.688], [-4.66, -0.898, -4.691], [-6.212, 1.793, -4.689], [-1.554, -0.897, -4.69], [-3.105, 1.794, -4.69], [-4.66, 4.481, -4.69], [-6.212, -3.586, -2.781], [-1.553, 4.483, -2.781], [-4.659, -0.897, -2.781], [-6.212, 1.793, -2.781], [-1.553, -0.897, -2.781], [-3.106, 1.793, -2.781], [-4.659, 4.483, -2.781], [-4.659, -2.69, -2.193], [-6.212, 0.0, -2.193], [-3.106, 0.0, -2.193], [-4.659, 2.69, -2.193], [0.0, 0.0, -2.193], [-1.553, 2.69, -2.193], [-3.106, 5.38, -2.193], [-4.659, -2.69, -0.294], [-6.212, 0.0, -0.294], [-3.106, 0.0, -0.294], [-4.659, 2.69, -0.294], [0.0, 0.0, -0.294], [-1.553, 2.69, -0.294], [-3.106, 5.38, -0.294], [-6.212, -3.586, 0.294], [-1.553, 4.483, 0.294], [-4.659, -0.897, 0.294], [-6.212, 1.793, 0.294], [-1.553, -0.897, 0.294], [-3.106, 1.793, 0.294], [-4.659, 4.483, 0.294], [-6.212, -3.586, 2.193], [-1.553, 4.483, 2.193], [-4.659, -0.897, 2.193], [-6.212, 1.793, 2.193], [-1.553, -0.897, 2.193], [-3.106, 1.793, 2.193], [-4.659, 4.483, 2.193], [-4.659, -2.69, 2.781], [-6.212, 0.0, 2.781], [-3.106, 0.0, 2.781], [-4.659, 2.69, 2.781], [0.0, 0.0, 2.781], [-1.553, 2.69, 2.781], [-3.106, 5.38, 2.781], [-4.659, -2.693, 4.689], [-6.212, 0.001, 4.69], [-3.103, 0.001, 4.69], [-4.657, 2.688, 4.687], [0.005, -0.003, 4.687], [-1.55, 2.688, 4.689], [-3.106, 5.377, 4.69], [-6.211, -3.592, 5.27], [-1.552, 4.481, 5.269], [-4.658, -0.899, 5.262], [-6.206, 1.795, 5.275], [-1.548, -0.898, 5.265], [-3.105, 1.797, 5.271], [-4.659, 4.478, 5.272], [-4.659, -0.901, 7.164], [-1.546, -0.898, 7.168], [-6.211, -3.601, 7.178], [-3.101, 1.801, 7.18], [-1.552, 4.48, 7.177], [-4.66, 4.474, 7.18], [-6.2, 1.797, 7.188], [-3.104, -0.001, 7.733], [-6.208, -0.0, 7.749], [-4.662, -2.695, 7.753], [-3.111, 5.38, 7.751], [-1.54, 2.686, 7.764], [-7.76, 2.677, 7.775], [-4.648, 2.69, 7.79], [-3.116, 0.006, 9.622], [-4.676, -2.688, 9.65], [-6.219, -0.002, 9.654], [-3.123, 5.386, 9.651], [-1.525, 2.688, 9.68], [-1.548, 8.035, 9.7], [-4.631, 2.69, 9.734], [-1.565, 4.489, 10.249], [-4.651, -0.895, 10.252], [-3.053, 1.766, 10.294], [-1.592, -0.893, 10.295], [-6.193, -3.618, 10.322], [-4.677, 4.511, 10.329], [-6.188, 1.775, 10.325], [-3.194, -1.655, 12.469], [-1.81, 0.825, 12.547], [-6.231, 4.001, 12.574], [-5.406, 0.147, 12.61], [-2.499, 4.731, 12.638], [-6.684, -2.281, 12.725], [-7.522, 1.74, 12.729], [-3.998, 2.445, 12.725], [-3.596, 0.401, 14.653], [-4.385, 4.432, 14.647], [-4.982, -1.951, 14.715], [-5.735, 2.087, 14.72], [-2.262, 2.737, 14.716], [-2.997, 6.802, 14.726], [-6.335, -4.303, 14.704], [-7.089, -0.272, 14.73], [-1.872, 0.736, 16.707], [-2.65, 4.764, 16.704], [-5.335, 0.068, 16.711], [-6.113, 4.107, 16.7], [-3.217, -1.616, 16.684], [-3.996, 2.416, 16.716], [-6.712, -2.29, 16.698], [-7.479, 1.747, 16.714], [-3.031, 6.778, 18.684], [-2.234, 2.765, 18.688], [-4.961, -1.955, 18.693], [-5.738, 2.086, 18.706], [-4.375, 4.428, 18.72], [-3.608, 0.407, 18.71], [-6.315, -4.311, 18.688], [-7.1, -0.266, 18.7], [-2.622, 4.782, 20.721], [-1.851, 0.736, 20.672], [-6.125, 4.115, 20.716], [-5.362, 0.045, 20.707], [-3.976, 2.425, 20.694], [-3.228, -1.614, 20.718], [-7.499, 1.75, 20.702], [-6.692, -2.294, 20.714]]}}, {"contact_face": "(101)", "contact_strains_percent": [2.9, -6.8], "area_angstrom2": 25.1, "formula": "Al27Au12Cu11N27", "electron_barrier_eV": 2.11, "hole_barrier_eV": 3.49, "interface_energy_J_per_m2": 1.79, "rough_electron_barrier_at_the_opposite_face_eV": 4.43, "k_mesh": [6, 6, 1], "largest_force_eV_per_angstrom": 0.087, "relaxation_settled": true, "thickest_mixed_layer_angstrom": 0.0, "contact_atoms": 23, "contact_atoms_over_3.6_angstrom_from_the_semiconductors": 16, "structure_from_the_learned_potential": {"lattice_angstrom": [[0.0, 5.38, 0.0], [-4.659, -2.69, 0.0], [1.403, 0.715, 36.384]], "species": ["Cu", "Au", "Cu", "Au", "Au", "Cu", "Cu", "N", "N", "N", "Al", "Al", "Al", "N", "N", "N", "Al", "Al", "Al", "N", "N", "N", "Al", "Al", "Al", "N", "N", "N", "Al", "Al", "Al", "N", "N", "N", "Al", "Al", "Al", "N", "N", "N", "Al", "Al", "Al", "N", "N", "N", "Al", "Al", "Al", "N", "N", "N", "Al", "Al", "Al", "N", "N", "N", "Al", "Al", "Al", "Au", "Au", "Au", "Cu", "Cu", "Cu", "Au", "Au", "Au", "Au", "Cu", "Cu", "Au", "Au", "Cu", "Cu"], "cartesian_positions_angstrom": [[-3.862, -2.078, -14.379], [-1.613, 1.81, -14.315], [-1.677, -0.832, -14.264], [-3.997, 0.585, -14.231], [-0.454, 0.255, -12.225], [-3.097, -0.511, -12.104], [-1.122, 2.991, -12.08], [-3.105, -0.026, -10.219], [-1.54, 2.697, -10.213], [-0.01, -0.002, -10.129], [-3.089, 1.776, -9.731], [-4.658, -0.885, -9.643], [-1.568, -0.91, -9.635], [-3.101, 1.787, -7.782], [-0.001, 1.797, -7.737], [-1.558, -0.901, -7.733], [-4.652, 2.685, -7.188], [-1.56, 2.684, -7.175], [-3.107, 0.006, -7.174], [-3.107, 0.002, -5.266], [0.002, -0.004, -5.272], [-1.555, 2.686, -5.266], [-0.0, 1.791, -4.691], [-1.553, 4.482, -4.692], [-3.107, 1.792, -4.684], [0.0, 1.793, -2.781], [-1.553, 4.483, -2.781], [-3.106, 1.793, -2.781], [-3.106, 0.0, -2.193], [0.0, 0.0, -2.193], [-1.553, 2.69, -2.193], [-3.106, 0.0, -0.294], [0.0, 0.0, -0.294], [-1.553, 2.69, -0.294], [0.0, 1.793, 0.294], [-1.553, 4.483, 0.294], [-3.106, 1.793, 0.294], [0.0, 1.793, 2.193], [-1.553, 4.483, 2.193], [-3.106, 1.793, 2.193], [-3.106, 0.0, 2.781], [0.0, 0.0, 2.781], [-1.553, 2.69, 2.781], [-3.106, 0.001, 4.693], [-0.001, -0.0, 4.686], [-1.553, 2.69, 4.693], [-0.001, 1.79, 5.26], [-1.551, 4.485, 5.26], [-3.109, 1.796, 5.261], [-1.548, -0.892, 7.18], [-4.66, -0.902, 7.178], [-3.112, 1.798, 7.181], [-3.108, 0.001, 7.725], [-1.552, 2.691, 7.727], [-0.002, 0.002, 7.752], [-3.108, 0.006, 9.645], [-1.547, 2.687, 9.649], [-0.008, -0.0, 9.718], [-3.094, 1.792, 10.247], [-1.576, -0.907, 10.253], [-4.652, -0.882, 10.266], [-2.559, -1.397, 12.611], [-0.238, 2.615, 12.753], [-2.582, 1.291, 12.758], [-0.253, -0.045, 12.925], [-1.059, 1.364, 15.143], [-3.383, 0.03, 15.175], [-1.042, 4.046, 15.216], [-3.383, 2.715, 15.223], [-1.998, 0.319, 17.479], [-4.334, -1.019, 17.492], [-1.981, 2.974, 17.5], [-4.307, 1.632, 17.502], [-1.062, 4.087, 19.779], [-3.413, 2.765, 19.791], [-1.102, 1.392, 19.799], [-3.391, 0.073, 19.78]]}, "structure_relaxed_in_r2scan": {"lattice_angstrom": [[0.0, 5.38, 0.0], [-4.659, -2.69, 0.0], [1.429, 0.709, 36.326]], "species": ["Cu", "Au", "Cu", "Au", "Au", "Cu", "Cu", "N", "N", "N", "Al", "Al", "Al", "N", "N", "N", "Al", "Al", "Al", "N", "N", "N", "Al", "Al", "Al", "N", "N", "N", "Al", "Al", "Al", "N", "N", "N", "Al", "Al", "Al", "N", "N", "N", "Al", "Al", "Al", "N", "N", "N", "Al", "Al", "Al", "N", "N", "N", "Al", "Al", "Al", "N", "N", "N", "Al", "Al", "Al", "Au", "Au", "Au", "Cu", "Cu", "Cu", "Au", "Au", "Au", "Au", "Cu", "Cu", "Au", "Au", "Cu", "Cu"], "cartesian_positions_angstrom": [[-3.869, -2.063, -14.368], [-1.627, 1.803, -14.297], [-1.697, -0.828, -14.251], [-4.028, 0.605, -14.192], [-0.451, 0.261, -12.213], [-3.093, -0.518, -12.094], [-1.108, 3.003, -12.078], [-3.102, -0.023, -10.218], [-1.536, 2.701, -10.218], [-0.006, 0.002, -10.142], [-3.086, 1.781, -9.722], [-4.654, -0.884, -9.636], [-1.563, -0.905, -9.627], [-3.101, 1.79, -7.779], [0.001, 1.797, -7.734], [-1.555, -0.899, -7.729], [-4.65, 2.686, -7.179], [-1.558, 2.685, -7.169], [-3.105, 0.007, -7.169], [-3.106, 0.003, -5.262], [0.004, -0.002, -5.268], [-1.555, 2.687, -5.262], [0.0, 1.792, -4.69], [-1.552, 4.483, -4.691], [-3.106, 1.793, -4.683], [0.0, 1.793, -2.781], [-1.553, 4.483, -2.781], [-3.106, 1.793, -2.781], [-3.106, 0.0, -2.193], [0.0, 0.0, -2.193], [-1.553, 2.69, -2.193], [-3.106, 0.0, -0.294], [0.0, 0.0, -0.294], [-1.553, 2.69, -0.294], [0.0, 1.793, 0.294], [-1.553, 4.483, 0.294], [-3.106, 1.793, 0.294], [0.0, 1.793, 2.193], [-1.553, 4.483, 2.193], [-3.106, 1.793, 2.193], [-3.106, 0.0, 2.781], [0.0, 0.0, 2.781], [-1.553, 2.69, 2.781], [-3.109, 0.001, 4.694], [-0.004, 0.0, 4.687], [-1.556, 2.69, 4.694], [-0.003, 1.79, 5.262], [-1.554, 4.485, 5.264], [-3.113, 1.796, 5.262], [-1.554, -0.893, 7.177], [-4.665, -0.903, 7.174], [-3.12, 1.799, 7.175], [-3.114, 0.004, 7.735], [-1.559, 2.688, 7.736], [-0.008, 0.002, 7.769], [-3.12, 0.01, 9.636], [-1.56, 2.685, 9.638], [-0.017, 0.001, 9.72], [-3.1, 1.793, 10.27], [-1.591, -0.909, 10.251], [-4.662, -0.875, 10.27], [-2.538, -1.424, 12.589], [-0.232, 2.562, 12.744], [-2.595, 1.268, 12.759], [-0.251, -0.079, 12.932], [-1.045, 1.371, 15.147], [-3.371, 0.04, 15.182], [-1.03, 4.049, 15.217], [-3.37, 2.722, 15.222], [-1.962, 0.334, 17.465], [-4.303, -1.0, 17.477], [-1.957, 2.987, 17.483], [-4.274, 1.654, 17.494], [-1.047, 4.077, 19.738], [-3.404, 2.773, 19.771], [-1.099, 1.39, 19.777], [-3.375, 0.078, 19.754]]}}, {"contact_face": "(001)", "contact_strains_percent": [-5.9, -6.8], "area_angstrom2": 58.5, "formula": "Al63Au32Cu32N63", "electron_barrier_eV": 2.37, "hole_barrier_eV": 3.24, "interface_energy_J_per_m2": 1.59, "rough_electron_barrier_at_the_opposite_face_eV": 3.87, "k_mesh": [6, 4, 1], "largest_force_eV_per_angstrom": 0.009, "relaxation_settled": true, "thickest_mixed_layer_angstrom": 0.0, "contact_atoms": 64, "contact_atoms_over_3.6_angstrom_from_the_semiconductors": 48, "structure_from_the_learned_potential": {"lattice_angstrom": [[0.0, 5.38, 0.0], [-10.871, -2.69, 0.0], [-4.842, -0.061, 38.445]], "species": ["Au", "Au", "Au", "Au", "Au", "Au", "Au", "Au", "Cu", "Cu", "Cu", "Cu", "Cu", "Cu", "Cu", "Cu", "N", "N", "N", "N", "N", "N", "N", "Al", "Al", "Al", "Al", "Al", "Al", "Al", "N", "N", "N", "N", "N", "N", "N", "Al", "Al", "Al", "Al", "Al", "Al", "Al", "N", "N", "N", "N", "N", "N", "N", "Al", "Al", "Al", "Al", "Al", "Al", "Al", "N", "N", "N", "N", "N", "N", "N", "Al", "Al", "Al", "Al", "Al", "Al", "Al", "N", "N", "N", "N", "N", "N", "N", "Al", "Al", "Al", "Al", "Al", "Al", "Al", "N", "N", "N", "N", "N", "N", "N", "Al", "Al", "Al", "Al", "Al", "Al", "Al", "N", "N", "N", "N", "N", "N", "N", "Al", "Al", "Al", "Al", "Al", "Al", "Al", "N", "N", "N", "N", "N", "N", "N", "Al", "Al", "Al", "Al", "Al", "Al", "Al", "N", "N", "N", "N", "N", "N", "N", "Al", "Al", "Al", "Al", "Al", "Al", "Al", "Au", "Au", "Au", "Au", "Au", "Au", "Au", "Au", "Cu", "Cu", "Cu", "Cu", "Cu", "Cu", "Cu", "Cu", "Au", "Au", "Au", "Au", "Au", "Au", "Au", "Au", "Cu", "Cu", "Cu", "Cu", "Cu", "Cu", "Cu", "Cu", "Au", "Au", "Au", "Au", "Au", "Au", "Au", "Au", "Cu", "Cu", "Cu", "Cu", "Cu", "Cu", "Cu", "Cu"], "cartesian_positions_angstrom": [[-10.112, 1.425, -14.048], [-1.964, 1.432, -14.039], [-10.114, -1.265, -14.045], [-4.678, 4.144, -14.028], [-7.393, -1.251, -14.031], [-1.962, 4.127, -14.033], [-7.392, 1.433, -14.031], [-4.679, 1.446, -14.004], [-6.119, 0.105, -12.091], [-3.22, 0.104, -12.09], [-0.386, 0.078, -12.072], [-8.975, 0.083, -12.072], [-0.812, 2.776, -12.059], [-8.56, 2.783, -12.057], [-3.41, 2.839, -12.016], [-5.965, 2.843, -12.009], [-4.661, 2.692, -10.318], [-7.762, 2.687, -10.25], [-1.556, 2.686, -10.239], [-6.21, -0.016, -10.186], [-0.006, 5.371, -10.188], [-3.109, -0.016, -10.186], [-9.312, -0.009, -10.184], [-4.66, -0.906, -9.672], [-6.215, 1.768, -9.673], [-3.105, 1.77, -9.673], [-7.76, -0.907, -9.662], [-1.558, 4.472, -9.66], [-9.322, 1.78, -9.66], [-10.866, -0.91, -9.659], [-6.208, 1.798, -7.771], [-3.112, 1.798, -7.77], [-4.659, -0.907, -7.761], [-9.314, 1.794, -7.754], [-1.555, 4.477, -7.751], [-0.004, 1.792, -7.752], [-7.764, -0.902, -7.752], [-6.21, -0.003, -7.183], [-3.108, -0.002, -7.183], [-9.317, -0.002, -7.177], [-0.002, -0.003, -7.176], [-1.555, 2.688, -7.173], [-7.764, 2.689, -7.172], [-4.66, 2.69, -7.171], [-9.317, -0.002, -5.27], [-6.211, 0.0, -5.275], [-7.763, 2.687, -5.27], [-3.108, -0.001, -5.275], [-4.659, 2.688, -5.27], [-0.0, -0.002, -5.271], [-1.556, 2.687, -5.27], [-0.0, 1.792, -4.686], [-7.764, -0.898, -4.687], [-9.319, 1.792, -4.686], [-4.66, -0.897, -4.686], [-6.212, 1.791, -4.684], [-1.554, 4.482, -4.687], [-3.107, 1.791, -4.684], [0.0, 1.793, -2.781], [-7.765, -0.897, -2.781], [-9.318, 1.793, -2.781], [-4.659, -0.897, -2.781], [-6.212, 1.793, -2.781], [-1.553, 4.483, -2.781], [-3.106, 1.793, -2.781], [-9.318, 0.0, -2.193], [-6.212, 0.0, -2.193], [-7.765, 2.69, -2.193], [-3.106, 0.0, -2.193], [-4.659, 2.69, -2.193], [0.0, 0.0, -2.193], [-1.553, 2.69, -2.193], [-9.318, 0.0, -0.294], [-6.212, 0.0, -0.294], [-7.765, 2.69, -0.294], [-3.106, 0.0, -0.294], [-4.659, 2.69, -0.294], [0.0, 0.0, -0.294], [-1.553, 2.69, -0.294], [0.0, 1.793, 0.294], [-7.765, -0.897, 0.294], [-9.318, 1.793, 0.294], [-4.659, -0.897, 0.294], [-6.212, 1.793, 0.294], [-1.553, 4.483, 0.294], [-3.106, 1.793, 0.294], [0.0, 1.793, 2.193], [-7.765, -0.897, 2.193], [-9.318, 1.793, 2.193], [-4.659, -0.897, 2.193], [-6.212, 1.793, 2.193], [-1.553, 4.483, 2.193], [-3.106, 1.793, 2.193], [-9.318, 0.0, 2.781], [-6.212, 0.0, 2.781], [-7.765, 2.69, 2.781], [-3.106, 0.0, 2.781], [-4.659, 2.69, 2.781], [0.0, 0.0, 2.781], [-1.553, 2.69, 2.781], [-9.317, -0.001, 4.689], [-6.212, 0.0, 4.691], [-7.765, 2.689, 4.692], [-3.107, -0.001, 4.692], [-4.659, 2.689, 4.691], [0.0, 0.0, 4.692], [-1.554, 2.69, 4.688], [-0.001, 1.795, 5.258], [-7.765, -0.896, 5.259], [-9.318, 1.792, 5.26], [-4.66, -0.898, 5.26], [-6.212, 1.793, 5.26], [-1.553, 4.482, 5.26], [-3.105, 1.794, 5.259], [-10.869, -0.894, 7.175], [-7.767, -0.895, 7.178], [-9.316, 1.792, 7.18], [-3.104, 1.795, 7.178], [-1.554, 4.48, 7.18], [-6.21, 1.792, 7.181], [-4.66, -0.897, 7.181], [-10.871, -2.686, 7.727], [-3.106, 0.003, 7.731], [-7.763, 2.692, 7.731], [-6.214, -0.002, 7.736], [-4.656, 2.688, 7.736], [-9.319, -0.002, 7.739], [-1.551, 2.686, 7.74], [-10.871, 2.692, 9.652], [-3.106, -0.001, 9.662], [-7.765, 2.689, 9.662], [-4.658, 2.685, 9.675], [-6.214, -0.005, 9.674], [-9.317, -0.004, 9.68], [-1.554, 2.686, 9.68], [-1.551, 4.491, 10.219], [-9.322, 1.801, 10.22], [-4.658, -0.898, 10.239], [-6.215, 1.791, 10.24], [-7.769, -0.909, 10.278], [-3.103, 1.781, 10.278], [-0.0, 1.777, 10.296], [-1.364, 1.372, 12.678], [-9.514, -1.317, 12.679], [-4.081, 1.385, 12.726], [-6.796, -1.304, 12.726], [-4.077, 4.076, 12.761], [-6.799, 1.387, 12.763], [-1.361, 4.065, 12.786], [-9.516, 1.376, 12.787], [-0.004, 2.692, 14.706], [-0.003, 0.054, 14.707], [-2.72, 2.702, 14.71], [-8.157, 0.013, 14.71], [-8.157, 2.738, 14.711], [-2.72, 0.047, 14.712], [-5.437, 2.722, 14.714], [-5.438, 0.032, 14.714], [-4.081, 1.374, 16.66], [-6.799, 1.374, 16.652], [-9.516, 1.374, 16.642], [-1.362, 4.063, 16.643], [-4.078, 4.064, 16.653], [-6.796, -1.316, 16.659], [-9.515, -1.316, 16.66], [-1.363, 1.373, 16.661], [-5.441, 2.719, 18.597], [-8.159, 2.717, 18.594], [-0.006, 0.025, 18.593], [-2.723, 0.026, 18.596], [-5.442, 0.029, 18.597], [-8.16, 0.033, 18.594], [-0.006, 2.724, 18.593], [-2.722, 2.722, 18.596], [-4.082, 1.371, 20.534], [-6.801, 1.373, 20.534], [-9.518, 1.375, 20.532], [-1.364, 4.062, 20.535], [-4.082, 4.06, 20.536], [-6.802, -1.317, 20.533], [-9.518, -1.315, 20.528], [-1.363, 1.373, 20.532], [-5.447, 2.716, 22.472], [-8.169, 2.721, 22.478], [-0.002, 0.032, 22.479], [-2.721, 0.027, 22.472], [-5.45, 0.026, 22.471], [-8.169, 0.034, 22.476], [-0.002, 2.725, 22.478], [-2.718, 2.715, 22.472]]}, "structure_relaxed_in_r2scan": {"lattice_angstrom": [[0.0, 5.38, 0.0], [-10.871, -2.69, 0.0], [-4.838, -0.064, 38.449]], "species": ["Au", "Au", "Au", "Au", "Au", "Au", "Au", "Au", "Cu", "Cu", "Cu", "Cu", "Cu", "Cu", "Cu", "Cu", "N", "N", "N", "N", "N", "N", "N", "Al", "Al", "Al", "Al", "Al", "Al", "Al", "N", "N", "N", "N", "N", "N", "N", "Al", "Al", "Al", "Al", "Al", "Al", "Al", "N", "N", "N", "N", "N", "N", "N", "Al", "Al", "Al", "Al", "Al", "Al", "Al", "N", "N", "N", "N", "N", "N", "N", "Al", "Al", "Al", "Al", "Al", "Al", "Al", "N", "N", "N", "N", "N", "N", "N", "Al", "Al", "Al", "Al", "Al", "Al", "Al", "N", "N", "N", "N", "N", "N", "N", "Al", "Al", "Al", "Al", "Al", "Al", "Al", "N", "N", "N", "N", "N", "N", "N", "Al", "Al", "Al", "Al", "Al", "Al", "Al", "N", "N", "N", "N", "N", "N", "N", "Al", "Al", "Al", "Al", "Al", "Al", "Al", "N", "N", "N", "N", "N", "N", "N", "Al", "Al", "Al", "Al", "Al", "Al", "Al", "Au", "Au", "Au", "Au", "Au", "Au", "Au", "Au", "Cu", "Cu", "Cu", "Cu", "Cu", "Cu", "Cu", "Cu", "Au", "Au", "Au", "Au", "Au", "Au", "Au", "Au", "Cu", "Cu", "Cu", "Cu", "Cu", "Cu", "Cu", "Cu", "Au", "Au", "Au", "Au", "Au", "Au", "Au", "Au", "Cu", "Cu", "Cu", "Cu", "Cu", "Cu", "Cu", "Cu"], "cartesian_positions_angstrom": [[-10.114, 1.434, -14.032], [-1.964, 1.442, -14.022], [-10.116, -1.256, -14.031], [-4.679, 4.158, -14.031], [-7.396, -1.239, -14.026], [-1.962, 4.139, -14.025], [-7.396, 1.444, -14.019], [-4.68, 1.458, -13.996], [-6.116, 0.112, -12.097], [-3.228, 0.112, -12.095], [-0.37, 0.089, -12.067], [-8.979, 0.088, -12.071], [-0.839, 2.791, -12.05], [-8.526, 2.798, -12.049], [-3.424, 2.849, -12.03], [-5.949, 2.852, -12.026], [-4.66, 2.695, -10.308], [-7.763, 2.692, -10.234], [-1.553, 2.692, -10.224], [-6.208, -0.01, -10.188], [-0.008, 5.378, -10.18], [-3.111, -0.009, -10.187], [-9.309, -0.002, -10.179], [-4.659, -0.902, -9.671], [-6.212, 1.775, -9.665], [-3.105, 1.776, -9.665], [-7.758, -0.9, -9.658], [-1.56, 4.48, -9.656], [-9.324, 1.786, -9.652], [-10.864, -0.903, -9.651], [-6.207, 1.797, -7.761], [-3.112, 1.797, -7.76], [-4.659, -0.906, -7.755], [-9.315, 1.796, -7.743], [-1.556, 4.481, -7.743], [-0.002, 1.796, -7.742], [-7.762, -0.9, -7.744], [-6.209, -0.002, -7.179], [-3.109, -0.002, -7.178], [-9.316, -0.0, -7.172], [-0.002, -0.0, -7.171], [-1.555, 2.69, -7.17], [-7.763, 2.69, -7.169], [-4.659, 2.691, -7.166], [-9.317, -0.001, -5.264], [-6.21, 0.001, -5.27], [-7.762, 2.688, -5.264], [-3.108, 0.001, -5.269], [-4.659, 2.689, -5.264], [-0.0, -0.001, -5.264], [-1.555, 2.688, -5.264], [-0.0, 1.793, -4.687], [-7.764, -0.896, -4.688], [-9.318, 1.793, -4.686], [-4.659, -0.896, -4.687], [-6.212, 1.792, -4.684], [-1.554, 4.483, -4.688], [-3.106, 1.792, -4.684], [0.0, 1.793, -2.781], [-7.765, -0.897, -2.781], [-9.318, 1.793, -2.781], [-4.659, -0.897, -2.781], [-6.212, 1.793, -2.781], [-1.553, 4.483, -2.781], [-3.106, 1.793, -2.781], [-9.318, 0.0, -2.193], [-6.212, 0.0, -2.193], [-7.765, 2.69, -2.193], [-3.106, 0.0, -2.193], [-4.659, 2.69, -2.193], [0.0, 0.0, -2.193], [-1.553, 2.69, -2.193], [-9.318, 0.0, -0.294], [-6.212, 0.0, -0.294], [-7.765, 2.69, -0.294], [-3.106, 0.0, -0.294], [-4.659, 2.69, -0.294], [0.0, 0.0, -0.294], [-1.553, 2.69, -0.294], [0.0, 1.793, 0.294], [-7.765, -0.897, 0.294], [-9.318, 1.793, 0.294], [-4.659, -0.897, 0.294], [-6.212, 1.793, 0.294], [-1.553, 4.483, 0.294], [-3.106, 1.793, 0.294], [0.0, 1.793, 2.193], [-7.765, -0.897, 2.193], [-9.318, 1.793, 2.193], [-4.659, -0.897, 2.193], [-6.212, 1.793, 2.193], [-1.553, 4.483, 2.193], [-3.106, 1.793, 2.193], [-9.318, 0.0, 2.781], [-6.212, 0.0, 2.781], [-7.765, 2.69, 2.781], [-3.106, 0.0, 2.781], [-4.659, 2.69, 2.781], [0.0, 0.0, 2.781], [-1.553, 2.69, 2.781], [-9.318, -0.002, 4.686], [-6.212, -0.002, 4.687], [-7.764, 2.688, 4.687], [-3.106, -0.002, 4.687], [-4.659, 2.688, 4.687], [-0.0, -0.002, 4.687], [-1.553, 2.687, 4.686], [0.0, 1.792, 5.266], [-7.765, -0.899, 5.267], [-9.317, 1.79, 5.266], [-4.659, -0.899, 5.267], [-6.211, 1.79, 5.267], [-1.553, 4.48, 5.266], [-3.106, 1.791, 5.267], [-10.871, -0.899, 7.172], [-7.765, -0.9, 7.174], [-9.317, 1.788, 7.173], [-3.105, 1.79, 7.174], [-1.553, 4.478, 7.173], [-6.211, 1.788, 7.175], [-4.66, -0.902, 7.175], [-10.871, -2.693, 7.747], [-3.106, -0.004, 7.75], [-7.765, 2.686, 7.75], [-6.213, -0.006, 7.756], [-4.658, 2.684, 7.755], [-9.318, -0.006, 7.756], [-1.552, 2.684, 7.756], [-10.871, 2.684, 9.652], [-3.104, -0.006, 9.658], [-7.768, 2.684, 9.658], [-4.661, 2.682, 9.668], [-6.21, -0.008, 9.668], [-9.318, -0.004, 9.67], [-1.554, 2.686, 9.67], [-1.551, 4.486, 10.25], [-9.321, 1.796, 10.249], [-4.656, -0.902, 10.264], [-6.216, 1.788, 10.264], [-7.768, -0.912, 10.289], [-3.104, 1.778, 10.288], [-0.0, 1.774, 10.298], [-1.362, 1.397, 12.654], [-9.52, -1.295, 12.657], [-4.071, 1.408, 12.712], [-6.809, -1.285, 12.716], [-4.092, 4.098, 12.76], [-6.785, 1.408, 12.756], [-1.367, 4.09, 12.783], [-9.51, 1.399, 12.781], [-0.004, 2.708, 14.696], [-0.004, 0.074, 14.706], [-2.722, 2.722, 14.704], [-8.157, 0.029, 14.703], [-8.163, 2.757, 14.711], [-2.717, 0.066, 14.71], [-5.443, 2.742, 14.713], [-5.436, 0.05, 14.712], [-4.084, 1.389, 16.65], [-6.802, 1.389, 16.641], [-9.518, 1.388, 16.629], [-1.361, 4.077, 16.629], [-4.077, 4.079, 16.641], [-6.796, -1.3, 16.65], [-9.517, -1.301, 16.653], [-1.365, 1.388, 16.653], [-5.44, 2.731, 18.588], [-8.16, 2.728, 18.585], [-0.004, 0.036, 18.584], [-2.721, 0.036, 18.587], [-5.442, 0.041, 18.589], [-8.162, 0.047, 18.588], [-0.006, 2.738, 18.587], [-2.72, 2.735, 18.588], [-4.081, 1.382, 20.533], [-6.8, 1.386, 20.535], [-9.518, 1.388, 20.536], [-1.365, 4.075, 20.537], [-4.083, 4.072, 20.536], [-6.802, -1.305, 20.533], [-9.518, -1.303, 20.533], [-1.363, 1.384, 20.532], [-5.441, 2.723, 22.477], [-8.163, 2.729, 22.482], [-0.004, 0.04, 22.483], [-2.724, 0.035, 22.477], [-5.448, 0.035, 22.476], [-8.163, 0.047, 22.48], [-0.002, 2.737, 22.48], [-2.716, 2.724, 22.477]]}}, {"contact_face": "(100)", "contact_strains_percent": [3.9, -6.8], "area_angstrom2": 58.5, "formula": "Al63Au30Cu30N63", "electron_barrier_eV": 2.33, "hole_barrier_eV": 3.28, "interface_energy_J_per_m2": 1.89, "rough_electron_barrier_at_the_opposite_face_eV": 4.32, "k_mesh": [6, 4, 1], "largest_force_eV_per_angstrom": 0.082, "relaxation_settled": true, "thickest_mixed_layer_angstrom": 0.0, "contact_atoms": 60, "contact_atoms_over_3.6_angstrom_from_the_semiconductors": 42, "structure_from_the_learned_potential": {"lattice_angstrom": [[0.0, 5.38, 0.0], [-10.871, -2.69, 0.0], [2.985, -0.666, 37.846]], "species": ["Cu", "Cu", "Cu", "Cu", "Cu", "Cu", "Au", "Au", "Au", "Au", "Au", "Au", "Cu", "Cu", "Cu", "Cu", "Cu", "Cu", "N", "N", "N", "N", "N", "N", "N", "Al", "Al", "Al", "Al", "Al", "Al", "Al", "N", "N", "N", "N", "N", "N", "N", "Al", "Al", "Al", "Al", "Al", "Al", "Al", "N", "N", "N", "N", "N", "N", "N", "Al", "Al", "Al", "Al", "Al", "Al", "Al", "N", "N", "N", "N", "N", "N", "N", "Al", "Al", "Al", "Al", "Al", "Al", "Al", "N", "N", "N", "N", "N", "N", "N", "Al", "Al", "Al", "Al", "Al", "Al", "Al", "N", "N", "N", "N", "N", "N", "N", "Al", "Al", "Al", "Al", "Al", "Al", "Al", "N", "N", "N", "N", "N", "N", "N", "Al", "Al", "Al", "Al", "Al", "Al", "Al", "N", "N", "N", "N", "N", "N", "N", "Al", "Al", "Al", "Al", "Al", "Al", "Al", "N", "N", "N", "N", "N", "N", "N", "Al", "Al", "Al", "Al", "Al", "Al", "Al", "Au", "Au", "Au", "Au", "Au", "Au", "Cu", "Cu", "Cu", "Cu", "Cu", "Cu", "Au", "Au", "Au", "Au", "Au", "Au", "Cu", "Cu", "Cu", "Cu", "Cu", "Cu", "Au", "Au", "Au", "Au", "Au", "Au", "Cu", "Cu", "Cu", "Cu", "Cu", "Cu", "Au", "Au", "Au", "Au", "Au", "Au"], "cartesian_positions_angstrom": [[-6.204, 2.862, -14.879], [-6.204, 0.17, -14.855], [-9.82, 2.865, -14.85], [-2.589, 2.864, -14.843], [-9.801, 0.168, -14.838], [-2.607, 0.168, -14.833], [-0.774, 1.513, -13.419], [-0.758, 4.204, -13.42], [-7.989, 1.53, -13.391], [-4.422, 1.53, -13.387], [-7.988, -1.196, -13.388], [-4.423, 4.183, -13.385], [-2.64, 0.156, -12.048], [-9.771, 0.157, -12.048], [-6.21, 0.17, -12.038], [-2.511, 2.86, -11.966], [-9.89, 2.863, -11.958], [-6.207, 2.891, -11.796], [-7.714, 2.685, -10.247], [-4.717, 2.686, -10.243], [-10.822, 2.687, -10.223], [-1.605, 2.687, -10.222], [-3.092, -0.007, -10.186], [-9.334, -0.008, -10.185], [-6.212, -0.013, -10.142], [-1.519, 4.48, -9.691], [-0.036, 1.79, -9.692], [-4.648, -0.915, -9.678], [-7.777, -0.916, -9.678], [-3.158, 1.784, -9.662], [-9.27, 1.783, -9.659], [-6.215, 1.761, -9.586], [-1.54, 4.486, -7.767], [-0.013, 1.796, -7.767], [-4.652, -0.903, -7.752], [-7.77, -0.903, -7.752], [-3.12, 1.795, -7.751], [-9.304, 1.794, -7.749], [-6.212, 1.788, -7.702], [-3.099, -0.003, -7.186], [-9.324, -0.004, -7.186], [-1.559, 2.694, -7.188], [-10.864, -2.686, -7.188], [-6.211, -0.016, -7.169], [-4.657, 2.693, -7.157], [-7.766, 2.693, -7.156], [-9.321, -0.001, -5.273], [-6.212, -0.006, -5.262], [-7.766, 2.69, -5.255], [-3.102, -0.001, -5.274], [-4.657, 2.69, -5.255], [0.001, -0.0, -5.275], [-1.554, 2.689, -5.276], [-0.002, 1.792, -4.69], [-7.768, -0.896, -4.684], [-9.321, 1.791, -4.687], [-4.655, -0.896, -4.684], [-6.212, 1.79, -4.686], [-1.551, 4.482, -4.69], [-3.103, 1.791, -4.687], [0.0, 1.793, -2.781], [-7.765, -0.897, -2.781], [-9.318, 1.793, -2.781], [-4.659, -0.897, -2.781], [-6.212, 1.793, -2.781], [-1.553, 4.483, -2.781], [-3.106, 1.793, -2.781], [-9.318, 0.0, -2.193], [-6.212, 0.0, -2.193], [-7.765, 2.69, -2.193], [-3.106, 0.0, -2.193], [-4.659, 2.69, -2.193], [0.0, 0.0, -2.193], [-1.553, 2.69, -2.193], [-9.318, 0.0, -0.294], [-6.212, 0.0, -0.294], [-7.765, 2.69, -0.294], [-3.106, 0.0, -0.294], [-4.659, 2.69, -0.294], [0.0, 0.0, -0.294], [-1.553, 2.69, -0.294], [0.0, 1.793, 0.294], [-7.765, -0.897, 0.294], [-9.318, 1.793, 0.294], [-4.659, -0.897, 0.294], [-6.212, 1.793, 0.294], [-1.553, 4.483, 0.294], [-3.106, 1.793, 0.294], [0.0, 1.793, 2.193], [-7.765, -0.897, 2.193], [-9.318, 1.793, 2.193], [-4.659, -0.897, 2.193], [-6.212, 1.793, 2.193], [-1.553, 4.483, 2.193], [-3.106, 1.793, 2.193], [-9.318, 0.0, 2.781], [-6.212, 0.0, 2.781], [-7.765, 2.69, 2.781], [-3.106, 0.0, 2.781], [-4.659, 2.69, 2.781], [0.0, 0.0, 2.781], [-1.553, 2.69, 2.781], [-9.318, 0.0, 4.691], [-6.214, -0.0, 4.692], [-7.764, 2.69, 4.692], [-3.107, -0.003, 4.69], [-4.659, 2.69, 4.69], [0.002, -0.002, 4.691], [-1.553, 2.691, 4.69], [-0.0, 1.792, 5.259], [-7.767, -0.897, 5.266], [-9.315, 1.793, 5.266], [-4.662, -0.896, 5.265], [-6.211, 1.793, 5.263], [-1.552, 4.484, 5.263], [-3.106, 1.792, 5.256], [-3.105, 1.79, 7.166], [-0.003, 1.791, 7.172], [-6.205, 1.791, 7.18], [-7.774, -0.897, 7.185], [-1.55, 4.487, 7.183], [-4.665, -0.894, 7.185], [-9.309, 1.794, 7.186], [-1.558, 2.688, 7.727], [-4.649, 2.688, 7.735], [-3.109, 0.003, 7.738], [-10.862, -2.687, 7.74], [-9.331, -0.0, 7.743], [-6.225, 0.001, 7.744], [-7.75, 2.69, 7.746], [-1.569, 2.692, 9.645], [-4.622, 2.688, 9.659], [-3.116, -0.006, 9.671], [-9.369, -0.003, 9.675], [-10.839, 2.686, 9.675], [-7.713, 2.686, 9.68], [-6.258, -0.004, 9.68], [-1.544, 4.497, 10.229], [-4.685, -0.885, 10.242], [-9.278, 1.802, 10.26], [-7.816, -0.894, 10.272], [-6.16, 1.788, 10.278], [-0.047, 1.781, 10.282], [-3.09, 1.771, 10.294], [-1.432, 0.926, 12.518], [-5.013, 0.906, 12.548], [-8.66, -1.809, 12.595], [-8.644, 0.879, 12.615], [-5.044, 3.589, 12.638], [-1.395, 3.606, 12.641], [-10.466, 2.216, 14.069], [-10.471, -0.497, 14.07], [-6.835, 2.194, 14.076], [-6.841, -0.483, 14.078], [-3.217, -0.471, 14.07], [-3.215, 2.204, 14.076], [-1.406, 0.852, 15.554], [-5.025, 0.851, 15.562], [-8.654, -1.841, 15.568], [-8.655, 0.848, 15.572], [-5.029, 3.54, 15.58], [-1.404, 3.541, 15.577], [-3.216, 2.194, 17.051], [-6.843, 2.195, 17.048], [-10.465, 2.2, 17.046], [-3.216, -0.488, 17.048], [-6.842, -0.491, 17.048], [-10.464, -0.495, 17.049], [-1.404, 0.852, 18.524], [-5.032, 0.852, 18.525], [-8.655, 0.852, 18.528], [-1.404, 3.542, 18.526], [-5.031, 3.542, 18.526], [-8.653, -1.838, 18.528], [-3.217, 2.196, 20.005], [-6.845, 2.196, 20.012], [-10.464, 2.197, 20.014], [-3.217, -0.492, 20.009], [-6.844, -0.493, 20.014], [-10.463, -0.494, 20.012], [-1.404, 0.851, 21.479], [-5.032, 0.851, 21.477], [-8.655, 0.851, 21.484], [-1.406, 3.541, 21.478], [-5.03, 3.541, 21.475], [-8.656, -1.839, 21.484]]}, "structure_relaxed_in_r2scan": {"lattice_angstrom": [[0.0, 5.38, 0.0], [-10.871, -2.69, 0.0], [2.985, -0.681, 37.857]], "species": ["Cu", "Cu", "Cu", "Cu", "Cu", "Cu", "Au", "Au", "Au", "Au", "Au", "Au", "Cu", "Cu", "Cu", "Cu", "Cu", "Cu", "N", "N", "N", "N", "N", "N", "N", "Al", "Al", "Al", "Al", "Al", "Al", "Al", "N", "N", "N", "N", "N", "N", "N", "Al", "Al", "Al", "Al", "Al", "Al", "Al", "N", "N", "N", "N", "N", "N", "N", "Al", "Al", "Al", "Al", "Al", "Al", "Al", "N", "N", "N", "N", "N", "N", "N", "Al", "Al", "Al", "Al", "Al", "Al", "Al", "N", "N", "N", "N", "N", "N", "N", "Al", "Al", "Al", "Al", "Al", "Al", "Al", "N", "N", "N", "N", "N", "N", "N", "Al", "Al", "Al", "Al", "Al", "Al", "Al", "N", "N", "N", "N", "N", "N", "N", "Al", "Al", "Al", "Al", "Al", "Al", "Al", "N", "N", "N", "N", "N", "N", "N", "Al", "Al", "Al", "Al", "Al", "Al", "Al", "N", "N", "N", "N", "N", "N", "N", "Al", "Al", "Al", "Al", "Al", "Al", "Al", "Au", "Au", "Au", "Au", "Au", "Au", "Cu", "Cu", "Cu", "Cu", "Cu", "Cu", "Au", "Au", "Au", "Au", "Au", "Au", "Cu", "Cu", "Cu", "Cu", "Cu", "Cu", "Au", "Au", "Au", "Au", "Au", "Au", "Cu", "Cu", "Cu", "Cu", "Cu", "Cu", "Au", "Au", "Au", "Au", "Au", "Au"], "cartesian_positions_angstrom": [[-6.203, 2.887, -14.893], [-6.204, 0.19, -14.851], [-9.81, 2.888, -14.866], [-2.596, 2.889, -14.86], [-9.795, 0.189, -14.847], [-2.612, 0.188, -14.843], [-0.78, 1.535, -13.45], [-0.75, 4.226, -13.452], [-7.985, 1.553, -13.396], [-4.421, 1.552, -13.393], [-7.996, -1.17, -13.393], [-4.417, 4.208, -13.391], [-2.611, 0.178, -12.052], [-9.796, 0.185, -12.051], [-6.206, 0.194, -12.033], [-2.493, 2.888, -11.981], [-9.909, 2.888, -11.974], [-6.206, 2.911, -11.794], [-7.706, 2.687, -10.225], [-4.72, 2.686, -10.225], [-10.812, 2.692, -10.231], [-1.612, 2.692, -10.232], [-3.084, -0.005, -10.2], [-9.339, -0.005, -10.198], [-6.212, -0.013, -10.147], [-1.512, 4.484, -9.688], [-0.04, 1.793, -9.687], [-4.645, -0.912, -9.677], [-7.779, -0.913, -9.676], [-3.161, 1.787, -9.659], [-9.264, 1.786, -9.656], [-6.214, 1.761, -9.573], [-1.538, 4.484, -7.768], [-0.015, 1.794, -7.768], [-4.65, -0.902, -7.751], [-7.773, -0.902, -7.75], [-3.12, 1.793, -7.752], [-9.304, 1.792, -7.75], [-6.212, 1.784, -7.696], [-3.098, -0.004, -7.182], [-9.325, -0.004, -7.181], [-1.56, 2.692, -7.183], [-10.864, -2.688, -7.183], [-6.212, -0.019, -7.164], [-4.657, 2.692, -7.155], [-7.767, 2.692, -7.154], [-9.322, -0.002, -5.27], [-6.212, -0.008, -5.259], [-7.767, 2.689, -5.254], [-3.102, -0.001, -5.271], [-4.656, 2.689, -5.255], [0.001, 0.0, -5.272], [-1.554, 2.69, -5.273], [-0.002, 1.793, -4.689], [-7.768, -0.897, -4.683], [-9.32, 1.791, -4.686], [-4.656, -0.897, -4.684], [-6.212, 1.79, -4.687], [-1.551, 4.482, -4.689], [-3.103, 1.791, -4.687], [0.0, 1.793, -2.781], [-7.765, -0.897, -2.781], [-9.318, 1.793, -2.781], [-4.659, -0.897, -2.781], [-6.212, 1.793, -2.781], [-1.553, 4.483, -2.781], [-3.106, 1.793, -2.781], [-9.318, 0.0, -2.193], [-6.212, 0.0, -2.193], [-7.765, 2.69, -2.193], [-3.106, 0.0, -2.193], [-4.659, 2.69, -2.193], [0.0, 0.0, -2.193], [-1.553, 2.69, -2.193], [-9.318, 0.0, -0.294], [-6.212, 0.0, -0.294], [-7.765, 2.69, -0.294], [-3.106, 0.0, -0.294], [-4.659, 2.69, -0.294], [0.0, 0.0, -0.294], [-1.553, 2.69, -0.294], [0.0, 1.793, 0.294], [-7.765, -0.897, 0.294], [-9.318, 1.793, 0.294], [-4.659, -0.897, 0.294], [-6.212, 1.793, 0.294], [-1.553, 4.483, 0.294], [-3.106, 1.793, 0.294], [0.0, 1.793, 2.193], [-7.765, -0.897, 2.193], [-9.318, 1.793, 2.193], [-4.659, -0.897, 2.193], [-6.212, 1.793, 2.193], [-1.553, 4.483, 2.193], [-3.106, 1.793, 2.193], [-9.318, 0.0, 2.781], [-6.212, 0.0, 2.781], [-7.765, 2.69, 2.781], [-3.106, 0.0, 2.781], [-4.659, 2.69, 2.781], [0.0, 0.0, 2.781], [-1.553, 2.69, 2.781], [-9.318, -0.005, 4.691], [-6.214, -0.006, 4.691], [-7.763, 2.685, 4.692], [-3.107, -0.007, 4.689], [-4.659, 2.686, 4.69], [0.002, -0.007, 4.69], [-1.553, 2.686, 4.69], [-0.0, 1.786, 5.262], [-7.767, -0.903, 5.267], [-9.314, 1.788, 5.267], [-4.661, -0.901, 5.266], [-6.21, 1.786, 5.266], [-1.552, 4.48, 5.264], [-3.106, 1.786, 5.259], [-3.104, 1.778, 7.164], [-0.006, 1.778, 7.17], [-6.202, 1.779, 7.176], [-7.775, -0.91, 7.18], [-1.55, 4.479, 7.177], [-4.665, -0.903, 7.18], [-9.307, 1.782, 7.181], [-1.558, 2.681, 7.733], [-4.647, 2.68, 7.742], [-3.109, -0.01, 7.752], [-10.86, -2.703, 7.754], [-9.333, -0.013, 7.75], [-6.225, -0.014, 7.756], [-7.748, 2.676, 7.756], [-1.57, 2.685, 9.635], [-4.618, 2.679, 9.65], [-3.116, -0.022, 9.672], [-9.372, -0.022, 9.664], [-10.835, 2.664, 9.674], [-7.708, 2.664, 9.672], [-6.259, -0.026, 9.674], [-1.542, 4.486, 10.259], [-4.686, -0.896, 10.266], [-9.27, 1.782, 10.275], [-7.822, -0.915, 10.274], [-6.148, 1.768, 10.272], [-0.053, 1.763, 10.267], [-3.086, 1.759, 10.281], [-1.436, 0.957, 12.492], [-5.002, 0.942, 12.528], [-8.663, -1.77, 12.591], [-8.646, 0.92, 12.623], [-5.038, 3.628, 12.657], [-1.413, 3.64, 12.664], [-10.466, 2.252, 14.078], [-10.479, -0.467, 14.086], [-6.831, 2.225, 14.092], [-6.849, -0.449, 14.089], [-3.223, -0.433, 14.09], [-3.217, 2.23, 14.104], [-1.406, 0.872, 15.555], [-5.032, 0.871, 15.564], [-8.656, -1.82, 15.57], [-8.658, 0.87, 15.576], [-5.033, 3.562, 15.587], [-1.4, 3.563, 15.585], [-3.217, 2.208, 17.05], [-6.844, 2.21, 17.05], [-10.464, 2.215, 17.049], [-3.217, -0.475, 17.048], [-6.846, -0.477, 17.048], [-10.466, -0.484, 17.052], [-1.404, 0.862, 18.514], [-5.031, 0.862, 18.514], [-8.657, 0.863, 18.518], [-1.409, 3.552, 18.516], [-5.031, 3.552, 18.517], [-8.652, -1.827, 18.519], [-3.218, 2.201, 20.006], [-6.844, 2.202, 20.01], [-10.465, 2.205, 20.009], [-3.218, -0.482, 20.009], [-6.844, -0.484, 20.008], [-10.465, -0.485, 20.008], [-1.406, 0.858, 21.471], [-5.032, 0.858, 21.468], [-8.654, 0.858, 21.467], [-1.406, 3.549, 21.466], [-5.028, 3.549, 21.464], [-8.657, -1.832, 21.469]]}}], "run_times": ["structure search with the learned potential PET-MAD, 5 runs (77 to 190 atoms): 258 to 1,039 s each on 16 vCPUs (AMD EPYC, Intel Xeon).", "r²SCAN relaxation in our DFT code, 4 runs (77 to 190 atoms): 169 to 701 s each on 16 vCPUs (AMD EPYC, Intel Xeon).", "r²SCAN single point in our DFT code (181 atoms): 1,594 s on 16 vCPUs (Intel Xeon).", "r²SCAN single point in our DFT code, 3 runs (77 to 190 atoms): 78 to 548 s each on 16 vCPUs (AMD EPYC)."]}